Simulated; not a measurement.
{"formula": "Ni2PtZn", "space_group": "I-4m2", "property": "orbital make-up of the electronic states", "method": {"name": "r²SCAN, with Löwdin's projections of the states", "program": "our DFT code", "known_error": "In our tests on 61 crystals, our DFT code and VASP agreed within 0.05 eV on a centre and 1 point on a share nine times in ten, but another choice of orbitals often changes a share by 10 to 60% of itself, and typically moves a centre by 0.1 eV, or by 0.3 for an early metal's d and 0.7 for a metal's p."}, "notes": ["Our DFT code projects the states on free atoms' orbitals, made orthogonal by Löwdin's method, and our own script averages over energy, so counts and shares are approximate.", "A shell's centre is the mean energy of the middle 80% of its filled states, over all its element's atoms, and its marks are the means around their 10% and 90% points. Its count includes its share of the bonds, so a formally empty shell has one too.", "In our tests against measurement (in arXiv:1505.05245 and arXiv:2007.11150), r²SCAN put the d states of Zn and Cd 1.6 to 3.2 eV too high.", "Energies are from the Fermi level, and states are counted down to −12 eV, or −17 for Zn 3d. A shell may have gaps between its marks, so its centre is a mean and needn't be a level. Weight in a distant band can pull a mark far out, and the centre too.", "Densities of states are of both spins, and are converged to about 5%, except beside narrow peaks and in dips. Those at the Fermi level are averaged over about 0.1 eV, so beside a steep edge they take in its tail.", "The rest of the states lies in shells that aren't named, such as most elements' outer s, or in no orbital, as between the atoms. Most metals' empty p shells aren't projected on, so their neighbours' counts and shares take in part of that weight.", "These states are calculated without spin–orbit coupling, which would split Pt 5d.", "The remaining notes are on the crystal's structure and ground state.", "r²SCAN can give a metal moments that are too large, or that the real one lacks, and can choose the wrong order."], "values": {"filled_shells": {"Ni 3d": {"electrons_per_atom": 8.8, "centre_eV": -1.99, "lower_mark_eV": -4.1, "upper_mark_eV": -0.8}, "Pt 5d": {"electrons_per_atom": 9.2, "centre_eV": -3.77, "lower_mark_eV": -6.1, "upper_mark_eV": -1.2}, "Zn 3d": {"electrons_per_atom": 10.0, "centre_eV": -7.4, "lower_mark_eV": -7.7, "upper_mark_eV": -6.3}}, "states_at_the_fermi_level_per_eV_per_atom": 0.67, "mean_states_per_eV_per_atom_in_ranges_from_the_fermi_level": {"−1.5 to 0 eV": 1.4, "−0.3 to 0 eV": 0.54, "0 to 0.3 eV": 1.0, "0 to 1.5 eV": 0.46}, "shares_at_the_fermi_level_percent": {"Ni 3d": 69, "Pt 5d": 13, "the rest": 17}, "states_at_the_fermi_level_per_eV_per_atom_of_its_element": {"Ni 3d": 0.93, "Pt 5d": 0.36, "Zn 3d": 0.012}}, "structure": {"cell": {"a": 3.732, "c": 7.142}, "sites": [["Ni", "2a", 0, 0, 0], ["Ni", "2c", 0, 0.5, 0.25], ["Pt", "2b", 0, 0, 0.5], ["Zn", "2d", 0, 0.5, 0.75]], "relaxed_in": "r²SCAN", "starting_structure": "a calculated one from the Alexandria database"}, "ground_state": {"method": "r²SCAN", "program": "our DFT code", "energy_above_hull_meV_per_atom": 55, "magnetic_order": "ferromagnetic"}, "notes_on_the_results": {"notes": ["Within 1.5 eV of the Fermi level the density of states, per eV and atom and averaged over about 0.1 eV, is highest (2.46) at −1.20 eV. It stays above half of that from −2.48 to −0.73 eV, which reaches beyond those 1.5 eV. Within 1.5 eV of the Fermi level it is lowest (0.27) at +0.90 eV."]}, "run_times": {"this_property": ["Our DFT code, r²SCAN single point with density of states (4 atoms, 11×11×11 k-mesh, 20×20×20 k-mesh for the density of states, spin-polarised): 71 s on 16 vCPUs (Intel Xeon)."]}}